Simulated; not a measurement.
{"formula": "SrCoF5", "space_group": "C2/c", "property": "phonon spectrum", "method": {"name": "harmonic phonons by finite displacements in r²SCAN+U", "program": "The DFT code for the forces and phonopy 4.13 for the interpolation, with our own scripts for the force constants and sums", "known_error": "In our tests of r²SCAN on magnetic insulators, mostly with a U, the highest optical frequency at Γ, without any longitudinal shift, was typically 1% from the measured one and at worst 35% (17 crystals), and the entropy, which lacks the spins' part, up to 22% too low (4)."}, "notes": ["The force constants are from frozen waves at 6 distinct wavevectors, on a superlattice that is at least 11 Å across.", "The LO–TO splitting is from Born charges and ε∞ found by perturbation theory with PBEsol+U, on the crystal as relaxed in PBEsol+U, with a U of 3.32 eV on Co, so the longitudinal modes and the highest frequency are less sure than the rest.", "The optical frequencies at Γ are without the shift of the longitudinal modes.", "The sums over the modes are given whether or not the crystal survives to each temperature, and leave out anharmonicity, thermal expansion and the spins' part.", "An instability between the calculated wavevectors could be missed, as could a weak one to a uniform strain.", "The Debye temperature is that of a Debye spectrum with the same mean frequency, and can lie far from the usual one, which rests on the sound waves.", "The dispersion's lines are in the reciprocal axes of the conventional cell, and run from Γ up to the wave that doubles the primitive cell. A point with * is interpolated, which is least sure for the lowest branches, and can make a real mode imaginary. At ζ = 0 the longitudinal modes have their shift for that direction.", "Wavevectors q are in the reciprocal axes of the conventional cell.", "The remaining notes are on the crystal's structure and ground state.", "In our tests on five chlorides and bromides, the gap in r²SCAN with a U was up to 1.5 eV too narrow. We have tested no fluoride, whose gap may be several eV too narrow.", "r²SCAN+U can choose the wrong magnetic order, or give one to a crystal that really has none."], "caution": "Some of these results are doubtful; see the notes after them.", "values": {"has_imaginary_modes": null, "highest_frequency_cm-1": 674, "optical_frequencies_at_gamma_cm-1": [22, 41, 46, 99, 111, 120, 122, 139, 147, 152, 155, 167, 175, 178, 188, 199, 219, 228, 240, 241, 243, 252, 255, 259, 274, 284, 295, 296, 362, 396, 412, 417, 420, 437, 439, 567, 573, 576, 597], "highest_longitudinal_frequency_at_gamma_cm-1": 674, "frequencies_at_zone_boundary_cm-1": {"q = (1/2, 1/2, 0)": [23, 54, 60, 74, 76, 80, 98, 102, 111, 131, 139, 147, 150, 155, 156, 160, 166, 178, 201, 202, 227, 244, 254, 256, 256, 266, 268, 275, 280, 305, 314, 350, 377, 401, 422, 436, 462, 486, 568, 573, 579, 633], "q = (1, 0, 0)": [27, 40, 41, 50, 63, 73, 98, 116, 124, 128, 138, 141, 149, 153, 158, 176, 180, 188, 200, 220, 225, 227, 242, 243, 254, 254, 257, 284, 298, 300, 304, 364, 396, 417, 422, 440, 440, 458, 576, 579, 596, 597], "q = (0, 0, 1/2)": [36, 36, 65, 65, 68, 68, 102, 102, 114, 114, 133, 133, 149, 149, 173, 173, 201, 201, 216, 216, 224, 224, 236, 236, 258, 258, 266, 266, 295, 295, 344, 344, 409, 409, 436, 436, 443, 443, 576, 576, 602, 602], "q = (1/2, 1/2, 1/2)": [48, 66, 68, 69, 81, 90, 102, 109, 113, 120, 128, 131, 139, 141, 155, 164, 209, 212, 213, 214, 224, 228, 232, 240, 250, 252, 273, 276, 303, 308, 319, 322, 384, 393, 429, 429, 480, 484, 575, 576, 598, 602], "q = (1, 0, 1/2)": [58, 58, 66, 66, 82, 82, 118, 118, 121, 121, 131, 131, 140, 140, 154, 154, 204, 204, 211, 211, 225, 225, 225, 225, 261, 261, 283, 283, 296, 296, 328, 328, 410, 410, 431, 431, 447, 447, 574, 574, 607, 607]}, "dispersion_cm-1": {"(ζ, 0, 0)": {"ζ = 0": [0, 0, 0, 22, 41, 46, 99, 112, 120, 122, 139, 147, 152, 155, 175, 178, 188, 199, 218, 219, 228, 240, 241, 244, 252, 255, 259, 275, 284, 295, 296, 362, 396, 412, 417, 420, 437, 440, 567, 576, 597, 674], "ζ = 1/2*": [24, 29, 34, 49, 52, 72, 100, 108, 113, 127, 137, 146, 149, 157, 165, 177, 185, 192, 200, 220, 228, 232, 243, 248, 252, 259, 264, 279, 285, 298, 300, 361, 397, 417, 428, 429, 440, 449, 563, 576, 583, 653], "ζ = 1": [27, 40, 41, 50, 63, 73, 98, 116, 124, 128, 138, 141, 149, 153, 158, 176, 180, 188, 200, 220, 225, 227, 242, 243, 254, 254, 257, 284, 298, 300, 304, 364, 396, 417, 422, 440, 440, 458, 576, 579, 596, 597]}, "(0, ζ, 0)": {"ζ = 0": [0, 0, 0, 22, 41, 46, 99, 111, 122, 124, 139, 152, 154, 167, 175, 178, 182, 188, 199, 228, 230, 240, 241, 243, 255, 256, 259, 274, 284, 296, 297, 371, 396, 412, 417, 420, 439, 532, 567, 573, 576, 600], "ζ = 1/2*": [37, 49, 58, 70, 74, 78, 100, 111, 114, 132, 134, 145, 150, 151, 156, 164, 167, 179, 200, 204, 231, 233, 238, 250, 255, 265, 270, 280, 292, 303, 316, 350, 377, 411, 418, 422, 461, 522, 572, 577, 585, 593], "ζ = 1": [27, 40, 41, 50, 63, 73, 98, 116, 124, 128, 138, 141, 149, 153, 158, 176, 180, 188, 200, 220, 225, 227, 242, 243, 254, 254, 257, 284, 298, 300, 304, 364, 396, 417, 422, 440, 440, 458, 576, 579, 596, 597]}, "(0, 0, ζ)": {"ζ = 0": [0, 0, 0, 22, 41, 46, 107, 119, 120, 122, 139, 147, 152, 155, 171, 177, 188, 188, 199, 219, 228, 240, 241, 244, 252, 255, 259, 274, 295, 296, 336, 362, 396, 412, 420, 437, 437, 471, 567, 576, 597, 604], "ζ = 1/4*": [26, 36, 37, 42, 55, 64, 96, 109, 119, 131, 132, 134, 142, 161, 173, 178, 195, 197, 198, 212, 230, 231, 242, 247, 251, 258, 259, 272, 295, 295, 338, 354, 402, 412, 426, 437, 437, 462, 571, 577, 598, 603], "ζ = 1/2": [36, 36, 65, 65, 68, 68, 102, 102, 114, 114, 133, 133, 149, 149, 173, 173, 201, 201, 216, 216, 224, 224, 236, 236, 258, 258, 266, 266, 295, 295, 344, 344, 409, 409, 436, 436, 443, 443, 576, 576, 602, 602]}}, "density_of_states": {"bin_width_cm-1": 40, "percent_of_modes": [2, 10, 10, 13, 7, 12, 11, 8, 3, 3, 7, 4, 1, 0, 7, 2, 0]}, "mean_frequency_cm-1": 255, "mean_frequency_by_element_cm-1": {"Sr": 146, "Co": 282, "F": 271}, "debye_temperature_of_the_mean_frequency_K": 489, "widest_gap_cm-1": 31, "branch_groups": [{"branches": 32, "range_cm-1": [0, 371], "kinetic_energy_percent": {"F": 67, "Sr": 19, "Co": 14}}, {"branches": 6, "range_cm-1": [377, 532], "kinetic_energy_percent": {"F": 88, "Co": 11}}, {"branches": 4, "range_cm-1": [563, 674], "kinetic_energy_percent": {"F": 82, "Co": 17}}], "zero_point_energy_meV_per_atom": 47.4, "vibrational_free_energy_meV_per_atom": {"50 K": 47, "100 K": 44, "200 K": 29, "298 K": 5, "600 K": -108, "1000 K": -315}, "vibrational_entropy_J_per_K_mol_atoms": {"50 K": 3.0, "100 K": 8.7, "200 K": 19.3, "298 K": 27.3, "600 K": 43.3, "1000 K": 55.7}, "isochoric_heat_capacity_J_per_K_mol_atoms": {"50 K": 5.3, "100 K": 11.6, "200 K": 18.6, "298 K": 21.4, "600 K": 23.9, "1000 K": 24.6}, "isochoric_specific_heat_at_298_K_J_per_g_K": 0.621, "mean_on_site_force_constant_N_per_m": {"Sr": 134, "Co": 364, "F": 112}, "rms_displacement_along_one_axis_at_298_K_Å": null, "rms_displacement_along_one_axis_at_0_K_Å": null, "rms_displacement_by_axis_at_298_K_Å": null}, "structure": {"cell": {"a": 9.311, "b": 6.69, "c": 7.828, "beta": 114.82}, "sites": [["Sr", "4e", 0, 0.4514, 0.25], ["Co", "4a", 0, 0, 0], ["F", "4e", 0, 0.0664, 0.25], ["F", "8f", 0.0124, 0.2887, 0.9728], ["F", "8f", 0.2151, 0.0189, 0.6098]], "relaxed_in": "r²SCAN+U (U = 2.3 eV on Co)", "starting_structure": "a calculated one from the Alexandria database"}, "ground_state": {"method": "r²SCAN+U", "program": "dft", "energy_above_hull_meV_per_atom": 0, "magnetic_order": "antiferromagnetic"}, "notes_on_the_results": {"notes": ["The zone's boundary is listed only where a wave doubles the cell. The softest mode there has 99% of its kinetic energy on F. F moves furthest.", "A mode at Γ or on the zone's boundary is too soft, beside the calculation's noise, to be sure of its frequency or that it's real, so the displacements are unsettled and may be far off, and the sums at 50 to 200 K are less sure than the rest.", "The forces are those of its calculated antiferromagnetic order at 0 K.", "The remaining notes are on the crystal's structure and ground state.", "Learned potentials relaxed some other structures of this formula and put them higher, and DFT didn't calculate them, so one may still be lower."]}, "run_times": {"this_property": ["r²SCAN+U single point, 108 runs (spin-polarised): from 15 s (14 atoms, 96 k-points) to 56 s (28 atoms, 48 k-points) on 16 vCPUs, summing to 64 min.", "PBEsol+U single point, 4 runs (14 atoms, spin-polarised): from 9 s (30 k-points, light settings) to 14 s (48 k-points) on 4 vCPUs (AMD EPYC), summing to 46 s.", "PBEsol+U single point (14 atoms, 192 k-points, spin-polarised): 18 s on 16 vCPUs (AMD EPYC).", "PBEsol+U search for the lowest filling of the orbitals, 2 runs (14 atoms, 15 k-points, spin-polarised, light settings): 7 to 8 s each on 4 vCPUs (AMD EPYC).", "PBEsol+U relaxation (14 atoms, 48 k-points, spin-polarised, 5 steps): 11 s on 16 vCPUs (AMD EPYC).", "PBEsol+U single point with band energies, 3 runs (14 atoms, 192 k-points, spin-polarised): from 17 s (bands at 48 k-points) to 28 s (bands at 179 k-points) on 16 vCPUs (AMD EPYC), summing to 63 s.", "PBEsol+U DFPT permittivity and Born charges with their ground state (14 atoms, 75 k-points, further k-points of its own for the field's response, spin-polarised): 72 s on 16 vCPUs (AMD EPYC).", "phonopy, phonon spectrum and thermal properties from given force constants (14 atoms): 4 s on 4 vCPUs (AMD EPYC).", "phonopy, phonon density of states from given force constants (14 atoms): 2 s on 4 vCPUs (AMD EPYC).", "phonopy, phonon dispersion from given force constants (14 atoms): 2 s on 4 vCPUs (AMD EPYC).", "Together these used 18 vCPU-hours."]}}